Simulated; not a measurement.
{"formula": "Cs2HgSe2", "space_group": "Pbam", "property": "an insulator's gap by self-consistent GW, the same whatever the starting functional", "method": {"name": "QSGW, starting from the crystal as relaxed in r²SCAN+rVV10", "program": "VASP 6.6.1; our DFT code", "as_run": ["QSGW, by VASP on top of our DFT code's G₀W₀, on the structure that r²SCAN+rVV10 relaxed in our DFT code, without spin–orbit coupling or phonons. Starting from HSE06, the levels and orbitals are iterated in both G and the screening."], "by_quantity": ["band gap, least direct gap: QSGW"], "in_general": "Quasiparticle self-consistent GW iterates the levels and orbitals until they reproduce themselves, so it doesn't depend on the starting functional. Its screening lacks the attraction between electrons and holes and is too weak, so its gaps were 0.55 eV wider than measured ones on average over 154 crystals (Großmann and colleagues, 2025). Spin–orbit coupling and phonons, which both narrow gaps, are left out. Our DFT code calculates the first step and VASP the further cycles. Our own scripts extrapolate the first step in plane waves and k-points, add the cycles' change, corrected for their coarse mesh, and interpolate onto denser bands."}, "notes": ["QSGW, by VASP on top of our DFT code's G₀W₀, on the structure that r²SCAN+rVV10 relaxed in our DFT code, without spin–orbit coupling or phonons. Starting from HSE06, the levels and orbitals are iterated in both G and the screening."], "structure": {"cell": {"a": 8.221, "b": 10.265, "c": 4.734}, "sites": [["Cs", "4g", 0.1057, 0.3314, 0], ["Hg", "2b", 0, 0, 0.5], ["Se", "4h", 0.2282, 0.5933, 0.5]], "relaxed_in": "r²SCAN+rVV10", "starting_structure": "a measured one from the Crystallography Open Database"}, "values": {"band_gap_by_QSGW_in_eV": 4.4, "least_direct_gap_by_QSGW_in_eV": 4.44}, "notes_on_the_results": {"notes": ["Band gap by QSGW: 4.40 eV, indirect, from the zone-boundary point k = (0.5, 0, 0) to Γ. The least direct gap is 4.44 eV, at Γ. Other k-points, in another valley or along a flat band, lie so near an edge in energy that whether the gap is direct is too close to tell. Taken at face value, the valence band is 0.02 eV lower at the zone-boundary point k = (0.5, 0.5, 0) than at the zone-boundary point k = (0.5, 0, 0). Here k is in the reciprocal axes of the conventional cell.", "Between the two edge states HSE06 gives a gap of 2.86 eV, one step of GW from it gives 3.92 and QSGW gives 4.40.", "Spin–orbit coupling narrows r²SCAN's gap by 0.09 eV, which isn't included."], "on_the_method": {"caveats": ["The numerical error is about ±0.14 eV, its largest part from interpolating between the mesh's k-points."], "uncertainty_of_the_calculation": {"band gap": "0.14 eV"}}}, "run_times": {"this_calculation": ["Our DFT code, G₀W₀@HSE06 quasiparticle energies with their ground state, 2 runs (10 atoms, 977 bands, 100 eV screening cutoff): 99 s (8 k-points) and 2.6 min (16 k-points) on 16 vCPUs (Intel Xeon).", "Our DFT code, G₀W₀@r²SCAN quasiparticle energies with their ground state, 3 runs (10 atoms, 2 k-points): from 15 s (977 bands, 100 eV screening cutoff) to 92 s (1,993 bands, 165 eV screening cutoff) on 4 vCPUs (AMD EPYC), summing to 2.5 min.", "Our DFT code, G₀W₀@r²SCAN quasiparticle energies with their ground state (10 atoms, 2 k-points, 3,873 bands, 260 eV screening cutoff): 74 s on 60 vCPUs (AMD EPYC).", "Our DFT code, r²SCAN+rVV10 single point with band energies, 2 runs (10 atoms, 45 k-points): 7 s (bands at 2 k-points) and 23 s (bands at 1 k-point) on 4 vCPUs.", "Our DFT code, r²SCAN single point, 2 runs (10 atoms): 19 s (45 k-points) and 20 s (96 k-points) on 4 vCPUs (AMD EPYC).", "Our DFT code, r²SCAN single point with band energies (10 atoms, 45 k-points, bands at 54 k-points): 10 s on 16 vCPUs (AMD EPYC).", "Our DFT code, r²SCAN single point with band energies, 3 runs (10 atoms, 45 k-points): from 7 s (bands at 1 k-point) to 19 s (bands at 7 k-points) on 4 vCPUs (AMD EPYC), summing to 42 s.", "Our DFT code, r²SCAN+SOC single point with band energies (10 atoms, 45 k-points, with a search for the band edges over many further k-points): 13 s on 16 vCPUs (AMD EPYC)."]}}